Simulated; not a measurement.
{"formula": "SrLa", "space_group": "P4/nmm", "property": "magnetic moments under pressure", "method": {"name": "r²SCAN, from cells of slightly less and more volume with the shape and atoms relaxed, at 0 K", "program": "dft", "known_error": "In our tests of r²SCAN on three strongly magnetic metals, the net moment's fall with pressure was within 12% of the measured one in two of them, but three times too small in YFe₂, and in 29 crystals whose d ln m/d ln V was 1 or more, another meta-GGA found no magnetic order in half, and typically differed by a factor of two in the rest."}, "caution": "Some of these results are doubtful; see the notes after them.", "structure": {"origin_choice": 2, "cell": {"a": 4.007, "c": 11.652}, "sites": [["Sr", "2c", 0.25, 0.25, 0.1455], ["La", "2c", 0.25, 0.25, 0.6009]], "relaxed_in": "r²SCAN", "starting_structure": "a calculated one from the Alexandria database"}, "values": {"log_moment_slope_with_log_volume": 1.57, "hydrostatic_bulk_modulus_GPa": 16.1}, "ground_state": {"method": "r²SCAN", "program": "dft", "energy_above_hull_meV_per_atom": 65, "magnetic_order": "antiferromagnetic"}, "notes_on_the_results": {"notes": ["With 2% less and more volume (steps of 0.02 in ln V), and the shape and atoms relaxed, in the same magnetic order, the pressure changes by +0.32 and −0.32 GPa, which is a bulk modulus of 16.1 GPa. Each 1% of volume changes a by 0.44% and c by 0.13%.", "The integral of the spin density's size, which is 0.56 μB per atom, changes by −3.70% when squeezed and by +2.59% when stretched, so d ln m/d ln V is 1.57.", "Its elastic constants didn't settle whether the structure is mechanically stable, and these results are for it with its symmetry kept.", "The remaining notes are on the crystal's structure and ground state.", "DFT often gives a metal weak moments that the real one lacks, so this one's may not be real."]}, "run_times": {"this_property": ["r²SCAN relaxation in a fixed cell, 7 runs (8 atoms, 288 k-points, spin-polarised): from 31 s (3 steps) to 63 s (2 steps) on 16 vCPUs, summing to 5.7 min."]}}